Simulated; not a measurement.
{"formula": "C30H24Cl6N4O8Zn2", "space_group": "P-1", "property": "band gap", "method": {"name": "HSE06, without phonons or spin–orbit coupling, but for the values that name the coupling", "program": "dft", "known_error": "In our tests on 150 semiconductors to which it gave 1 to 4 eV, HSE06 missed the measured gap by 0.3 eV on average, and was up to about 1 eV too narrow in ionic ones."}, "notes": ["Coordinates of k are in the reciprocal axes of the conventional cell."], "structure": {"cell": {"a": 8.113, "b": 10.37, "c": 10.934, "alpha": 70.48, "beta": 78.1, "gamma": 72.79}, "sites": [["N", "2i", 0.1811, 0.3904, 0.0478], ["N", "2i", 0.2666, 0.7424, 0.5568], ["H", "2i", 0.0336, 0.2468, 0.0768], ["H", "2i", 0.0761, 0.9015, 0.4605], ["H", "2i", 0.1777, 0.4787, 0.1903], ["H", "2i", 0.0784, 0.3457, 0.9105], ["H", "2i", 0.2446, 0.2078, -0.0114], ["H", "2i", 0.2254, 0.089, 0.4195], ["H", "2i", 0.2259, 0.5429, 0.8704], ["H", "2i", 0.3218, 0.5424, 0.0029], ["H", "2i", 0.3522, 0.2331, 0.3938], ["H", "2i", 0.412, 0.4084, 0.9225], ["H", "2i", 0.3624, 0.9754, 0.1425], ["H", "2i", 0.4747, 0.595, 0.6422], ["Zn", "2i", 0.1183, 0.5978, 0.5945], ["C", "2i", 0.0663, 0.3231, 0.6227], ["C", "2i", 0.1298, 0.4018, 0.1677], ["C", "2i", 0.1306, 0.2915, 0.0038], ["C", "2i", 0.2165, 0.2381, 0.6978], ["C", "2i", 0.2014, 0.8778, 0.4938], ["C", "2i", 0.2402, 0.0942, 0.7621], ["C", "2i", 0.288, 0.9817, 0.4696], ["C", "2i", 0.2919, 0.4759, 0.9557], ["C", "2i", 0.3421, 0.3112, 0.6942], ["C", "2i", 0.3908, 0.0171, 0.8207], ["C", "2i", 0.4244, 0.7063, 0.5956], ["C", "2i", 0.4516, 0.9463, 0.5114], ["C", "2i", 0.4953, 0.227, 0.7519], ["C", "2i", 0.4803, 0.196, 0.4254], ["C", "2i", 0.5192, 0.0842, 0.8139], ["O", "2i", 0.0317, 0.3336, 0.2503], ["O", "2i", 0.0193, 0.5614, 0.3573], ["O", "2i", 0.0391, 0.2767, 0.5376], ["O", "2i", 0.3247, 0.4448, 0.64], ["Cl", "2i", 0.0788, 0.0104, 0.7757], ["Cl", "2i", 0.3433, 0.6906, 0.258], ["Cl", "2i", 0.4233, 0.8382, 0.9005]], "relaxed_in": "r²SCAN+rVV10", "starting_structure": "a measured one from the Crystallography Open Database"}, "values": {"band_gap_eV": 2.89, "gap_type": "indirect, but nearly direct", "valence_top_at": "zone-boundary point k = (0.5, 0.5, 0)", "conduction_bottom_at": "zone-boundary point k = (0.5, 0, 0)", "least_direct_gap_eV": 2.9, "least_direct_gap_at": "zone-boundary point k = (0.5, 0.5, 0)", "band_gap_with_spin_orbit_eV": 2.89}, "ground_state": {"method": "r²SCAN+rVV10", "program": "dft", "energy_above_hull_meV_per_atom": 296, "band_gap_eV": 2.13, "magnetic_order": "none"}, "notes_on_the_results": {"notes": ["Spin–orbit coupling doesn't change the gap in r²SCAN on this structure, and so is taken not to change HSE06's.", "The remaining notes are on the crystal's structure and ground state.", "Its volume ends 7% smaller than in the measured structure from which it began. The calculation leaves out thermal and zero-point expansion."]}, "run_times": {"this_property": ["HSE06 single point with band energies (74 atoms, 12 k-points, bands at 6 k-points): 31 s on 32 vCPUs (AMD EPYC).", "r²SCAN single point, 2 runs (74 atoms): 7 s (12 k-points) and 30 s (60 k-points) on 16 vCPUs (AMD EPYC).", "r²SCAN single point with band energies, 3 runs (74 atoms, 12 k-points): from 19 s (bands at 30 k-points) to 42 s (bands at 96 k-points) on 16 vCPUs (AMD EPYC), summing to 84 s.", "r²SCAN+SOC single point with band energies (74 atoms, 12 k-points, with a search for the band edges over many further k-points): 56 s on 16 vCPUs (AMD EPYC).", "Together these used 64 vCPU-minutes.", "Of these, the runs added for a study of the band edges with spin–orbit coupling (methods run: r²SCAN, r²SCAN+SOC) used 47 vCPU-minutes.", "A calculation may also rest on runs that weren't added for it."]}}